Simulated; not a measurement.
{"formula": "TiTa14Ru", "space_group": "Cmmm", "property": "electric field gradients and quadrupole couplings", "method": {"name": "r²SCAN", "program": "dft", "known_error": "In our tests on 74 crystals, none a known magnet or with a U, 83 quadrupole couplings lay typically 10% from the measured ones, but small ones can be far off, and in four salts with nearly degenerate d orbitals Fe's Mössbauer splittings were mostly 1.6 to 3 times too large."}, "notes": ["The gradients are for atoms at rest. Vzz is the tensor's principal value of largest size. A coupling is the size of eQVzz/h, for the isotope's tabulated quadrupole moment Q (Stone, IAEA, INDC(NDS)-0833, 2021). A site's number counts its element's sites in the structure's order.", "Spin–orbit coupling is left out, which can move the gradients at and beside Ta. In our tests it moved some heavy elements' by next to nothing, and Bi's in Bi₂Se₃ by over half.", "The gradients are those of the magnetic state, whose order, uneven filling of the orbitals or slight distortion can give a site a gradient or an asymmetry that the structure's symmetry forbids. Where it makes a site's atoms differ, the largest is given. An NQR line leaves out the hyperfine field of that order, which would split it.", "The remaining notes are on the crystal's structure and ground state.", "r²SCAN can give a metal moments that are too large, or that the real one lacks, and can choose the wrong order."], "caution": "Some of these results are doubtful; see the notes after them.", "structure": {"cell": {"a": 6.58, "b": 9.281, "c": 9.237}, "sites": [["Ti", "2a", 0, 0, 0], ["Ta", "2c", 0.5, 0, 0.5], ["Ta", "2d", 0, 0, 0.5], ["Ta", "4e", 0.25, 0.25, 0], ["Ta", "4f", 0.25, 0.25, 0.5], ["Ta", "8n", 0, 0.2448, 0.2486], ["Ta", "8o", 0.2559, 0, 0.2425], ["Ru", "2b", 0.5, 0, 0]], "relaxed_in": "r²SCAN", "starting_structure": "a calculated one from the Alexandria database"}, "values": {"sites": {"Ti": {"Vzz_1e21_V_per_m2": 2.61, "asymmetry": 0.44, "Vzz_axis": "along a", "isotope": "49Ti", "quadrupole_coupling_size_MHz": 15.6, "highest_NQR_line_MHz": 3.27}, "Ta1": {"Vzz_1e21_V_per_m2": -3.79, "asymmetry": 0.78, "isotope": "181Ta", "quadrupole_coupling_size_MHz": 291, "highest_NQR_line_MHz": 58.2}, "Ta2": {"Vzz_1e21_V_per_m2": 5.2, "asymmetry": 0.14, "isotope": "181Ta", "quadrupole_coupling_size_MHz": 399, "highest_NQR_line_MHz": 85.3}, "Ta3": {"Vzz_1e21_V_per_m2": 6.11, "asymmetry": 0.35, "isotope": "181Ta", "quadrupole_coupling_size_MHz": 468, "highest_NQR_line_MHz": 99.1}, "Ta4": {"Vzz_1e21_V_per_m2": -3.74, "asymmetry": 0.94, "isotope": "181Ta", "quadrupole_coupling_size_MHz": 287, "highest_NQR_line_MHz": 55.7}, "Ta5": {"Vzz_1e21_V_per_m2": 6.84, "asymmetry": 0.41, "isotope": "181Ta", "quadrupole_coupling_size_MHz": 524, "highest_NQR_line_MHz": 110}, "Ta6": {"Vzz_1e21_V_per_m2": 6.47, "asymmetry": 0.26, "isotope": "181Ta", "quadrupole_coupling_size_MHz": 496, "highest_NQR_line_MHz": 106}, "Ru": {"Vzz_1e21_V_per_m2": 0.86, "asymmetry": 0.54, "isotope": "101Ru", "quadrupole_coupling_size_MHz": 9.52, "highest_NQR_line_MHz": 2.72}}}, "ground_state": {"method": "r²SCAN", "program": "dft", "energy_above_hull_meV_per_atom": 49, "magnetic_order": "ferromagnetic", "kind_of_order_is_decided_in_this_method": false}, "notes_on_the_results": {"notes": ["At Ta1, Ta2, Ta3, Ta4, Ta5, Ta6 and Ru, a coarser mesh of k-points may change the gradient by up to a quarter, or by 0.04 × 10²¹ V/m² where it is small.", "Where the asymmetry is near 1, Vzz's sign and axis say little.", "The remaining notes are on the crystal's structure and ground state.", "The magnetic order is undecided, since the lowest states are too close to rank with confidence."]}, "run_times": {"this_property": ["r²SCAN single point with electric field gradients, 2 runs (16 atoms, spin-polarised): 1.8 min (847 k-points) and 2.9 min (360 k-points) on 16 vCPUs."]}}